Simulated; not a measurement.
{"formula": "C17H11N3O3", "space_group": "P2_1", "property": "orbital make-up of the electronic states", "method": {"name": "r²SCAN+rVV10, with Löwdin's projections of the states", "program": "our DFT code", "known_error": "In our tests on 61 crystals, our DFT code and VASP agreed within 0.05 eV on a centre and 1 point on a share nine times in ten, but another choice of orbitals often changes a share by 10 to 60% of itself, and typically moves a centre by 0.1 eV, or by 0.3 for an early metal's d and 0.7 for a metal's p."}, "notes": ["Our DFT code projects the states on free atoms' orbitals, made orthogonal by Löwdin's method, and our own script averages over energy, so counts and shares are approximate.", "A shell's centre is the mean energy of the middle 80% of its filled states, over all its element's atoms, and its marks are the means around their 10% and 90% points. Its count includes its share of the bonds, so a formally empty shell has one too.", "What a shell has below the lowest energy that is counted, as in the 2s bands of N, O and F, is left out, so its count can be short.", "Energies are from the valence-band top, and states are counted down to −12 eV. A shell may have gaps between its marks, so its centre is a mean and needn't be a level. Weight in a distant band can pull a mark far out, and the centre too.", "The shares of the highest filled and the lowest empty state are means over any states that are degenerate with them. Those within 0.3 eV can differ, since a flatter band nearby can outweigh that state.", "The rest of the states lies in shells that aren't named, such as most elements' outer s, or in no orbital, as between the atoms."], "caution": "The crystal's structure or ground state is in some doubt; see the notes after the results.", "structure": {"cell": {"a": 3.814, "b": 14.672, "c": 11.284, "beta": 95.02}, "sites": [["C", "2a", -0.0058, 0, 0.3965], ["C", "2a", 0.0397, 0.3152, 0.0945], ["C", "2a", 0.0511, 0.496, 0.482], ["C", "2a", 0.0564, 0.0666, 0.5945], ["C", "2a", 0.1474, 0.0755, 0.3504], ["C", "2a", 0.1741, 0.4063, 0.0665], ["C", "2a", 0.1786, 0.4887, 0.1295], ["C", "2a", 0.2186, 0.1453, 0.549], ["C", "2a", 0.2575, 0.307, 0.9069], ["C", "2a", 0.2676, 0.1479, 0.4252], ["C", "2a", 0.2938, 0.4023, 0.9544], ["C", "2a", 0.3057, 0.5661, 0.0746], ["C", "2a", 0.4195, 0.4786, 0.9], ["C", "2a", 0.4215, 0.5612, 0.9613], ["C", "2a", 0.4474, 0.7923, 0.543], ["C", "2a", 0.4407, 0.2236, 0.3808], ["C", "2a", 0.4825, 0.2854, 0.5768], ["H", "2a", 0.0929, 0.4437, 0.6611], ["H", "2a", 0.1347, 0.2552, 0.749], ["H", "2a", 0.1789, 0.4381, 0.4449], ["H", "2a", 0.1745, 0.0816, 0.2558], ["H", "2a", 0.317, 0.6295, 0.1238], ["H", "2a", 0.3096, 0.8507, 0.5747], ["H", "2a", 0.4377, 0.8397, 0.361], ["H", "2a", 0.5111, 0.2741, 0.8984], ["H", "2a", 0.5163, 0.4738, 0.8128], ["H", "2a", 0.5184, 0.6227, 0.922], ["H", "2a", 0.4883, 0.2265, 0.2878], ["O", "2a", 0.0435, 0.3022, 0.8026], ["O", "2a", 0.1054, 0.7884, 0.8214], ["O", "2a", 0.0971, 0.2584, 0.0024], ["N", "2a", 0.0008, 0.566, 0.2844], ["N", "2a", 0.0801, 0.4886, 0.2461], ["N", "2a", 0.3227, 0.2153, 0.6224]], "relaxed_in": "r²SCAN+rVV10", "starting_structure": "a measured one from the Crystallography Open Database"}, "values": {"filled_shells": {"C 2p": {"electrons_per_atom": 2.7, "centre_eV": -5.28, "lower_mark_eV": -9.8, "upper_mark_eV": -1.4}, "H 1s": {"electrons_per_atom": 0.7, "centre_eV": -6.08, "lower_mark_eV": -9.9, "upper_mark_eV": -3.3}, "O 2p": {"electrons_per_atom": 4.5, "centre_eV": -4.08, "lower_mark_eV": -8.5, "upper_mark_eV": -1.4}, "N 2p": {"electrons_per_atom": 3.3, "centre_eV": -4.23, "lower_mark_eV": -9.0, "upper_mark_eV": -0.3}}, "shares_within_0.3_eV_of_the_valence_band_top_percent": {"N 2p": 60, "C 2p": 20, "O 2p": 3, "H 1s": 1, "the rest": 16}, "shares_within_0.3_eV_of_the_conduction_band_bottom_percent": {"C 2p": 55, "N 2p": 40, "O 2p": 2, "the rest": 2}, "shares_of_the_highest_filled_state_percent": {"N 2p": 55, "C 2p": 26, "O 2p": 3, "H 1s": 1, "the rest": 15}, "shares_of_the_lowest_empty_state_percent": {"C 2p": 49, "N 2p": 46, "O 2p": 2, "the rest": 3}}, "ground_state": {"method": "r²SCAN+rVV10", "program": "our DFT code", "energy_above_hull_meV_per_atom": 279, "magnetic_order": "none"}, "notes_on_the_results": {"notes": ["The remaining notes are on the crystal's structure and ground state.", "Its volume ends 6% smaller than in the measured structure from which it began. The calculation leaves out thermal and zero-point expansion.", "In our tests on crystals of molecules, so narrow a gap in r²SCAN+rVV10 was typically 25 to 40% narrower than HSE06's, which may itself be too narrow."]}, "run_times": {"this_property": ["Our DFT code, r²SCAN+rVV10 single point with density of states (68 atoms, 63 k-points, 300-point k-mesh for the density of states): 15 min on 16 vCPUs (Intel Xeon)."]}}